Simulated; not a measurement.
{"subject": "Segregation of O in place of N to the Σ5 (210)[001] symmetric tilt boundary of TiN (rock salt)", "series": ["Guests in place of N at the Σ5 (210)[001] symmetric tilt boundary of TiN (rock salt), in which the guest changes", "O in place of N at the grain boundaries of TiN (rock salt), in which the boundary changes"], "method": "Plane-wave PAW r²SCAN, at a cutoff of 540 eV, with no spin–orbit coupling, zero-point energy or entropy. The periodic cell has 208 sites and one guest for every 0.80 nm² of the boundary, 8.5 Å from its images. Its size is fixed, and its second boundary, whose atoms are held, is 13.3 Å away. The learned potential PET-MAD proposed forms at the boundary from 30 starts. r²SCAN relaxed 3 of those forms, mostly the likeliest to be lowest. The perfect crystal, in a cell of 128 sites, was searched likewise. Throughout, the perfect crystal included, the guest replaces one N atom. It may prefer another sort of site, which isn't compared here. A guest beside a vacancy wasn't tried, and a large one may lie lower there. Relaxations ran to 0.015 eV/Å, looser than the program's default, on 5 k-points with a Gaussian smearing of 0.25 eV. Each energy is a single point on 28 k-points, at a smearing of 0.15 eV, with a search for lower electronic states, extrapolated to no smearing. In those the program solves a few k-points and interpolates to the rest, which isn't its default, and the search's trials take a coarser mesh. The other cells' meshes are about as dense. The other methods are such single points on r²SCAN's lowest structures, scaled to their own volume of TiN: PBEsol (510 eV, lengths × 0.9931) and RPBE (510 eV, lengths × 1.01). Neighbours are an element's atoms up to 1.25 times as far as its nearest. A segregation energy is a form's energy less that of the guest's lowest form in the perfect crystal, so a negative one means that the boundary binds it. Whether the guest would dissolve or precipitate isn't tested.", "known_errors": "In our tests on 6 cases in conducting compounds, twice the area moved the lowest segregation energy by 0.03 eV on average (3% of the mean size, and at most 0.05 eV), and the change in the work of separation by 0.02 eV on average (2% of the mean size, and at most 0.03 eV). Harder searches on other potentials found a form over 0.05 eV lower, in the bulk or at the boundary, in 1 of 20 random cases, and on the faces in 1 of 20. The wider cells were of NiAl, RuAl and TiN, the searches were in those, ZrN and TaN, and neither had a silicide or an antisite.", "lab_check": "Too few measurements could be compared to pass or fail our segregation energies in conducting compounds. Against the only one, a loosely measured free energy in NiAl, r²SCAN bound the guest too strongly, by 438% of the measured size.", "clean_boundary": {"method": "r²SCAN", "crystal": "rock salt", "sigma": 5, "disorientation_deg": 36.87, "energy_J_m2": 1.81, "excess_volume_A": 0.96, "work_of_separation_J_m2": 2.73, "roomiest_hole_radius_A": 2.38, "roomiest_hole_radius_in_the_bulk_A": 1.83, "repeat_in_coincidence_cells": 1, "found_by": "A search of 659 trials on interatomic potentials, ranked by the learned PET-MAD, varied the grains' slide, the boundary's number of atoms and its repeat, at the crystal's composition. r²SCAN relaxed the lowest candidates, and this is the lowest of those that ended soundly, or the simplest that ties with it."}, "in_the_perfect_crystal": [{"form": "in place of N", "r²SCAN": {"site_without_the_guest": {"neighbours": "6 Ti at a mean 2.12 Å", "Voronoi_volume_A3": 9.5}, "guest_to_neighbours_A": {"Ti": [2.2, 2.2, 2.21, 2.21, 2.21, 2.21], "N": [2.98, 2.98, 2.98, 2.98, 2.98, 2.98, 2.98, 2.98, 2.98, 2.98, 2.98, 2.98]}, "guest_Voronoi_volume_A3": 10.6, "largest_move_of_the_host_A": 0.09, "guest_Bader_charge_e": -1.46}}], "at_the_boundary": [{"form": "in place of N, 1.0 Å from the plane", "such_places_per_nm2": 9.99, "r²SCAN": {"site_without_the_guest": {"neighbours": "5 Ti at a mean 2.08 Å", "Voronoi_volume_A3": 11.7}, "guest_to_neighbours_A": {"Ti": [2.04, 2.09, 2.18, 2.21, 2.21]}, "guest_Voronoi_volume_A3": 12.6, "largest_move_of_the_host_A": 0.1, "guest_Bader_charge_e": -1.43, "segregation_energy_eV": -0.3}}, {"form": "in place of N, 1.9 Å from the plane (the roomiest site)", "such_places_per_nm2": 9.99, "r²SCAN": {"site_without_the_guest": {"neighbours": "5 Ti at a mean 2.07 Å", "Voronoi_volume_A3": 12.5}, "guest_to_neighbours_A": {"Ti": [1.99, 2.11, 2.14, 2.21, 2.21]}, "guest_Voronoi_volume_A3": 13.0, "largest_move_of_the_host_A": 0.14, "guest_Bader_charge_e": -1.42, "segregation_energy_eV": -0.02}}, {"form": "in place of N, 2.8 Å from the plane (the tightest site)", "such_places_per_nm2": 9.99, "r²SCAN": {"site_without_the_guest": {"neighbours": "6 Ti at a mean 2.12 Å", "Voronoi_volume_A3": 9.5}, "guest_to_neighbours_A": {"Ti": [2.13, 2.14, 2.2, 2.22, 2.22, 2.25]}, "guest_Voronoi_volume_A3": 10.5, "largest_move_of_the_host_A": 0.1, "guest_Bader_charge_e": -1.48, "segregation_energy_eV": 0.19}}], "lowest_form": {"segregation_energy_eV": {"r²SCAN": -0.3, "PBEsol": -0.37, "RPBE": -0.31}, "agreement": "The methods agree on the sign. In r²SCAN, PBEsol and RPBE the boundary binds the guest. They span 0.07 eV, or 19% of the largest."}, "cohesion": {"method": "The cell is parted at the weakest cut that was found for the clean boundary (others may be as weak) by 13 Å of vacuum, with a dipole correction, and relaxed. The change in the work of separation is the guest's energy on the faces less that in its lowest form at the boundary (Rice and Wang's measure), so a positive one strengthens it and a negative one embrittles it. This is ideal brittle parting, with no plasticity, and it matters only as far as the guest gathers there. r²SCAN relaxed 2 of the potential's forms on the faces.", "lab_check": "Too few measurements could be compared to pass or fail our changes to cohesion in conducting compounds. r²SCAN had the right sign for 0 of 2 guests that mechanical tests find to strengthen NiAl's boundaries, or for 2 of 2 with the guest left where the cut finds it. No other compound was checked.", "with_the_guest_in_its_lowest_form_on_or_just_under_either_face": {"form": "in place of N, in the outermost plane of a face that ends in N and Ti", "r²SCAN": {"site_without_the_guest": {"neighbours": "4 Ti at a mean 2.09 Å"}, "guest_to_neighbours_A": {"Ti": [2.02, 2.18, 2.22, 2.22]}, "largest_move_of_the_host_A": 0.1, "guest_Bader_charge_e": -1.4, "change_in_work_function_eV": -0.16, "segregation_energy_eV": -0.69}, "change_in_work_of_separation_eV_per_guest": {"r²SCAN": -0.38, "PBEsol": -0.43, "RPBE": -0.39}, "at_this_coverage": {"r²SCAN": {"J_m2": -0.08, "percent_of_the_clean_work": -2.8}}, "agreement": "The methods agree on the sign. In r²SCAN, PBEsol and RPBE it lowers the work of separation of the boundary. They span 0.05 eV, or 12% of the largest."}, "with_the_guest_left_where_that_cut_finds_it": "the same form"}, "structure": {"about": "The lowest form at the boundary, relaxed in r²SCAN, in Å, from the guest outwards. The boundary is normal to z.", "cell": [[8.464, 0.0, 0.0], [0.0, 9.463, 0.0], [0.0, 0.0, 26.529]], "atoms": "O 0.00 0.00 0.00; Ti 0.00 0.08 2.04; Ti 0.00 1.80 -1.07; Ti 0.00 -1.13 -1.87; Ti -2.21 0.09 -0.03; Ti 2.21 0.09 -0.03; N -2.10 0.00 1.95; N 2.10 0.00 1.95; N 0.00 0.87 -2.79; N 2.11 1.83 -0.88; N -2.11 1.83 -0.88; N 2.11 -1.00 -1.81; N -2.11 -1.00 -1.81; N 0.00 -2.89 -0.89; N 0.00 1.82 2.87; Ti -2.10 0.86 -2.83; Ti 2.10 0.86 -2.83; Ti -2.11 -2.95 -1.06; Ti 2.11 -2.95 -1.06; N 0.00 -1.00 3.79; Ti -2.12 1.78 3.03; Ti 2.12 1.78 3.03; N 0.00 3.72 -1.81; N 0.00 -1.96 -3.75; N 4.23 0.00 0.01; Ti 0.00 -2.96 3.03; Ti -2.12 -1.10 3.76; Ti 2.12 -1.10 3.76; Ti -2.12 3.63 -1.78; Ti 2.12 3.63 -1.78; N -2.12 -2.91 2.87; N 2.12 -2.91 2.87; Ti 0.00 -4.63 -0.02; Ti 0.00 -0.03 -4.68; Ti 0.00 2.80 -3.76; Ti 4.23 0.09 2.03; Ti -4.23 1.80 -1.07; Ti -2.12 -1.92 -3.76; Ti 2.13 -1.92 -3.76; Ti -4.23 -1.10 -1.81; Ti 0.00 -3.88 -2.83; Ti 0.00 0.86 4.81; N -2.12 2.78 -3.74; N 2.12 2.78 -3.74; N 0.00 -4.73 1.97; N -4.23 0.88 -2.80; N 2.12 -4.72 0.00; N -2.12 -4.72 0.00; N -2.12 -0.06 -4.73; N 2.12 -0.06 -4.73; N -4.23 -2.90 -0.90; N -2.12 -3.86 -2.80; N 2.12 -3.86 -2.80; Ti 0.00 3.63 3.76; N -2.12 0.87 4.78; N 2.12 0.87 4.78; N -4.23 1.83 2.88; Ti -2.12 -4.64 2.00; Ti 2.12 -4.64 2.00; N -2.12 3.73 3.80; N 2.12 3.73 3.80; N -4.23 -1.01 3.80; N -4.23 3.73 -1.82; N 0.00 1.84 -5.65; N -4.23 -1.96 -3.75; Ti -4.23 -2.96 3.03; Ti 0.00 -1.92 5.73; N 0.00 -3.86 4.77; Ti 4.23 -4.63 -0.03; Ti -2.12 1.83 -5.65; Ti 2.12 1.83 -5.64; Ti -4.23 -0.04 -4.68; Ti 0.00 -2.88 -5.63; Ti -4.23 2.81 -3.76; N 0.00 2.77 5.72; Ti -4.23 -3.88 -2.83; N -2.12 -1.96 5.72; N 2.12 -1.96 5.72; Ti -4.23 0.86 4.82; Ti -2.11 -3.87 4.81; Ti 2.12 -3.87 4.81; N 0.00 -1.00 -6.56; N -4.23 -4.73 1.97; N 0.00 4.67 -4.73; N -2.12 -2.90 -5.65; N 2.12 -2.90 -5.65; N 0.00 -0.06 6.71; Ti -4.23 3.63 3.76; Ti -2.12 2.81 5.74; Ti 2.12 2.81 5.74; Ti -2.11 4.69 -4.68; Ti 2.11 4.69 -4.68; Ti -2.11 -0.05 6.65; Ti 2.12 -0.05 6.65; Ti -2.11 -1.02 -6.62; Ti 2.12 -1.02 -6.62; N -4.23 1.84 -5.65; Ti -4.23 -1.92 5.73; N -4.23 -3.86 4.78; Ti 0.00 0.86 -7.53; Ti 0.00 3.72 -6.62; Ti -4.23 -2.90 -5.64; N -4.23 2.77 5.72; N -2.11 3.73 -6.56; N 2.12 3.73 -6.56; Ti 0.00 1.84 7.62; N -4.23 -1.00 -6.56; N -4.23 4.67 -4.73; N -2.11 0.89 -7.55; N 2.12 0.89 -7.55; N -4.23 -0.06 6.71; N -2.11 1.83 7.62; N 2.12 1.83 7.62; Ti 0.00 4.68 6.65; N 0.00 -2.90 7.62; Ti -2.11 -2.90 7.62; Ti 2.12 -2.90 7.62; N -2.11 4.67 6.71; N 2.12 4.67 6.71; N 0.00 -3.84 -7.54; Ti 0.00 -1.02 8.59; Ti 0.00 -1.92 -8.46; Ti -4.23 0.86 -7.53; Ti -4.23 3.72 -6.61; Ti -2.11 -3.88 -7.53; Ti 2.12 -3.88 -7.53; N -2.11 -1.00 8.54; N 2.12 -1.00 8.54; Ti -4.23 1.83 7.62; N 0.00 2.79 -8.49; N -2.11 -1.94 -8.49; N 2.12 -1.94 -8.49; Ti -2.11 2.81 -8.46; Ti 2.12 2.81 -8.46; Ti -4.23 4.68 6.65; N -4.23 -2.90 7.62; N 0.00 3.73 8.54; N -4.23 -3.84 -7.55; N 0.00 -0.06 -9.47; N 0.00 0.89 9.52; Ti -2.11 3.72 8.59; Ti 2.12 3.72 8.59; Ti -4.23 -1.02 8.59; Ti -4.23 -1.92 -8.46; Ti -2.11 0.03 -9.51; Ti 2.12 0.03 -9.51; Ti -2.11 0.86 9.51; Ti 2.12 0.86 9.51; N -4.23 2.79 -8.49; N -4.23 3.73 8.54; Ti 0.00 -3.88 9.51; N -4.23 -0.06 -9.47; Ti 0.00 1.89 -10.23; N -4.23 0.89 9.52; N -2.11 -3.84 9.52; N 2.12 -3.84 9.52; Ti 0.00 -4.70 -9.51; N 0.00 -1.94 10.47; N -2.11 1.84 -10.40; N 2.12 1.84 -10.40; N -2.11 4.67 -9.47; N 2.12 4.67 -9.47; N 0.00 -2.89 -10.40; Ti 0.00 2.81 10.43; Ti -2.11 -1.92 10.43; Ti 2.12 -1.92 10.43; Ti -2.11 -2.84 -10.23; Ti 2.12 -2.84 -10.23; N -2.11 2.79 10.47; N 2.12 2.79 10.47; Ti -4.23 -3.88 9.51; Ti -4.23 1.89 -10.23; Ti 0.00 -1.15 -11.26; Ti -4.23 -4.70 -9.51; N -4.23 -1.94 10.47; Ti 0.00 0.03 11.48; N -2.11 -1.07 -11.29; N 2.12 -1.07 -11.29; N -4.23 -2.89 -10.40; Ti -4.23 2.81 10.43; N -2.11 -0.06 11.45; N 2.12 -0.06 11.45; N 0.00 3.66 -11.29; Ti -2.11 3.58 -11.26; Ti 2.12 3.58 -11.26; Ti -4.23 -1.15 -11.26; Ti -4.23 0.03 11.48; N 0.00 4.67 11.45; N 0.00 1.84 12.37; Ti -2.11 1.89 12.21; Ti 2.12 1.89 12.21; Ti 0.00 -2.84 12.21; Ti -2.11 -4.70 11.48; Ti 2.12 -4.70 11.48; N -4.23 3.66 -11.29; N -2.11 -2.89 12.37; N 2.12 -2.89 12.37; N -4.23 4.67 11.45; N -4.23 1.84 12.37; Ti -4.23 -2.84 12.21; N 0.00 -1.07 -13.26; Ti -2.11 -1.15 13.24; Ti 2.12 -1.15 13.24; Ti 0.00 3.58 13.24; N -2.11 3.66 -13.26; N 2.12 3.66 -13.26; N -4.23 -1.07 -13.26; Ti -4.23 3.58 13.24"}, "run_times": ["relaxations with the learned potential PET-MAD, which propose the guest's sites, 3 runs (128 to 208 atoms): 62 to 148 s each on 16 vCPUs (AMD EPYC, Intel Xeon).", "r²SCAN relaxation, 2 runs (128 atoms): 116 to 118 s each on 8 vCPUs (AMD EPYC).", "r²SCAN single point, with a search for lower electronic states, in the DFT code, 2 runs (128 atoms): 33 to 39 s each on one H200.", "PBEsol stresses of the perfect crystal, for its lattice, in the DFT code (2 atoms): 5 s on 16 vCPUs (AMD EPYC).", "PBEsol single point, with a search for lower electronic states, in the DFT code, 2 runs (128 atoms): 22 to 24 s each on one H200.", "RPBE stresses of the perfect crystal, for its lattice, in the DFT code (2 atoms): 5 s on 16 vCPUs (AMD EPYC).", "RPBE single point, with a search for lower electronic states, in the DFT code, 5 runs (128 to 208 atoms): 20 to 48 s each on one H100.", "RPBE single point, with a search for lower electronic states, in the DFT code (128 atoms): 25 s on one H200.", "r²SCAN relaxation, 2 runs (208 atoms): 218 to 546 s each on 16 vCPUs (AMD EPYC).", "r²SCAN relaxation, 7 runs (208 atoms): 13 to 24 s each on one H100.", "r²SCAN single point, with a search for lower electronic states, in the DFT code, 3 runs (208 atoms): 67 to 92 s each on one H100.", "r²SCAN single point, with a search for lower electronic states, in the DFT code, 3 runs (208 atoms): 1,032 to 2,397 s each on 16 vCPUs (AMD EPYC, Intel Xeon).", "PBEsol single point, with a search for lower electronic states, in the DFT code, 4 runs (208 atoms): 32 to 48 s each on one H100."]}